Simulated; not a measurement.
{"formula": "Ba6Si2O", "space_group": "P2_1/c", "property": "electric field gradients and quadrupole couplings", "method": {"name": "r²SCAN", "program": "dft", "known_error": "In our tests on 74 crystals, 83 quadrupole couplings of various elements lay typically 10% from the measured ones, and within 25% four times in five, though small ones can be far off."}, "notes": ["The gradients are for atoms at rest. Vzz is the tensor's principal value of largest size. A coupling is the size of eQVzz/h, for the isotope's tabulated quadrupole moment Q (Stone, IAEA, INDC(NDS)-0833, 2021). A site's number counts its element's sites in the structure's order."], "caution": "The crystal's structure or ground state is in some doubt; see the notes after the results.", "values": {"sites": {"Ba1": {"Vzz_1e21_V_per_m2": 7.99, "asymmetry": 0.21, "isotope": "137Ba", "quadrupole_coupling_size_MHz": 45.6, "highest_NQR_line_MHz": 23.0}, "Ba2": {"Vzz_1e21_V_per_m2": 6.42, "asymmetry": 0.77, "isotope": "137Ba", "quadrupole_coupling_size_MHz": 36.6, "highest_NQR_line_MHz": 20.0}, "Ba3": {"Vzz_1e21_V_per_m2": 9.33, "asymmetry": 0.68, "isotope": "137Ba", "quadrupole_coupling_size_MHz": 53.2, "highest_NQR_line_MHz": 28.6}, "Si": {"Vzz_1e21_V_per_m2": 1.12, "asymmetry": 0.68}, "O": {"Vzz_1e21_V_per_m2": 1.17, "asymmetry": 0.34, "Vzz_axis": "towards a neighbouring Ba", "isotope": "17O", "quadrupole_coupling_size_MHz": 0.724, "highest_NQR_line_MHz": 0.213}}}, "structure": {"cell": {"a": 7.584, "b": 8.145, "c": 13.327, "beta": 124.56}, "sites": [["Ba", "4e", 0.1269, 0.1999, 0.4437], ["Ba", "4e", 0.2406, 0.6788, 0.4472], ["Ba", "4e", 0.3412, 0.0317, 0.2386], ["Si", "4e", 0.2249, 0.0735, 0.7498], ["O", "2a", 0, 0, 0]], "relaxed_in": "r²SCAN", "starting_structure": "a calculated one from the Alexandria database"}, "ground_state": {"method": "r²SCAN", "program": "dft", "energy_above_hull_meV_per_atom": null, "magnetic_order": "none"}, "notes_on_the_results": {"notes": ["By Löwdin's projections, O's p orbital along the axis of Vzz holds 1.65 electrons, and the two across it 1.67 each on average. These counts move charge from anions to cations, so they compare only between sites with like neighbours, and to about 0.03 electron. In our tests an imbalance of under 0.2 electron followed the gradient poorly.", "The remaining notes are on the crystal's structure and ground state.", "In r²SCAN, a gap as narrow as this crystal's is often half the real one, or less."]}, "run_times": {"this_property": ["r²SCAN single point with electric field gradients (18 atoms, 60 k-points): 12 s on 16 vCPUs (AMD EPYC).", "r²SCAN single point (18 atoms, 60 k-points): 17 s on 16 vCPUs (AMD EPYC).", "Together these used 7.7 vCPU-minutes."]}}